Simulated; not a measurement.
{"series": "A free film of polar orthorhombic (Pca2₁) Hf0.5Zr0.5O2 with (111) faces, 5 layers of cations thick, at its crystal's own lattice, with 2 × (H2O taken up) on each face of the cell", "what_changes": "what cancels the polarisation's bound charge", "about": "These values are gathered from the members' own records, and the series may have further members that aren't given here. A pair of members is compared in the methods that have both. The methods disagree on it if two put it in opposite orders, each by more than any stated margin, and it's otherwise too close to tell if one is within that margin. Signs are counted likewise. A percentage is null where the mean size is within the margin. Agreement between methods doesn't show that they're right.", "quantities": [{"quantity": "the film's energy over the compound's usual crystal, against free H2O at 0 K, in meV per cation", "methods_and_checks": [{"for": ["nothing"], "about": "Single points, in VASP unless another code is named, on r²SCAN+rVV10 structures that the learned potential PET-MAD searched, at 0 K with static nuclei. One-shot HSE06 is HSE06's energy and levels on r²SCAN+rVV10's orbitals, without self-consistency. r²SCAN+rVV10's adsorption energies of water, with no vibrations, against 10 heats measured on oxides' powders: 39% off on average (our mark is 25%), and 10 are too large in size; the changes between them are 59% off (mark 50%), and 26 of 33 go the right way. This missed our marks. r²SCAN+rVV10's adsorption energies of water and ammonia, with no vibrations, against 6 from thermal desorption off single faces of TiO2 and MgO: 24% off on average (our mark is 25%), and 5 are too large in size; the changes between them are 40% off (mark 50%), and 6 of 6 go the right way. This met our marks. r²SCAN+rVV10's surface energies with water, against 7 measured on powders: 62% off on average (our mark is 25%), and 0 are too large in size; the changes between them are 92% off (mark 50%), and 13 of 17 go the right way. This missed our marks. A search with twice the effort, from another seed, found a lower form, by over 0.02 J/m², in 3 of 34 films with an ending or moved ions that keep their phase. The largest gain was 0.09 J/m², or 8% of their mean surface energy. The records give the forms so found, but a film with no such start may have missed as much."}, {"for": ["1 × (H⁺ taken off on the polarisation's positive face and H⁺ added on its negative one)"], "about": "Single points, in VASP unless another code is named, on r²SCAN+rVV10 structures that the learned potential PET-MAD searched, at 0 K with static nuclei. One-shot HSE06 is HSE06's energy and levels on r²SCAN+rVV10's orbitals, without self-consistency. It hasn't been checked against measurements. A search with twice the effort, from another seed, found a lower form, by over 0.02 J/m², in 3 of 34 films with an ending or moved ions that keep their phase. The largest gain was 0.09 J/m², or 8% of their mean surface energy. The records give the forms so found, but a film with no such start may have missed as much."}], "members": [{"member": "nothing", "note": "Its faces have over 11 μC/cm² of uncancelled charge.", "r²SCAN+rVV10": 204.6, "r²SCAN": 180.1, "PBEsol": 159.7, "LDA": 129.1, "one-shot HSE06": 188.9}, {"member": "1 × (H⁺ taken off on the polarisation's positive face and H⁺ added on its negative one)", "r²SCAN+rVV10": 170.7, "r²SCAN": 150.2, "PBEsol": 137.1, "LDA": 106.3, "one-shot HSE06": 169.1}], "agreement": {"margin": 3.0, "all methods": {"on_each_member's_sign": {"agree": 2, "disagree": 0}, "on_each_pair's_order": {"agree": 1, "disagree": 0}}, "r²SCAN against r²SCAN+rVV10": {"on_each_member's_sign": {"agree": 2, "disagree": 0}, "on_each_pair's_order": {"agree": 1, "disagree": 0}, "mean_difference": -22.5, "mean_absolute_difference_as_percent_of_the_mean_size": 12.0, "mean_absolute_difference_in_changes_between_members_as_percent_of_their_mean_size": 11.8}, "PBEsol against r²SCAN+rVV10": {"on_each_member's_sign": {"agree": 2, "disagree": 0}, "on_each_pair's_order": {"agree": 1, "disagree": 0}, "mean_difference": -39.2, "mean_absolute_difference_as_percent_of_the_mean_size": 20.9, "mean_absolute_difference_in_changes_between_members_as_percent_of_their_mean_size": 33.3}, "LDA against r²SCAN+rVV10": {"on_each_member's_sign": {"agree": 2, "disagree": 0}, "on_each_pair's_order": {"agree": 1, "disagree": 0}, "mean_difference": -69.9, "mean_absolute_difference_as_percent_of_the_mean_size": 37.3, "mean_absolute_difference_in_changes_between_members_as_percent_of_their_mean_size": 32.7}, "one-shot HSE06 against r²SCAN+rVV10": {"on_each_member's_sign": {"agree": 2, "disagree": 0}, "on_each_pair's_order": {"agree": 1, "disagree": 0}, "mean_difference": -8.65, "mean_absolute_difference_as_percent_of_the_mean_size": 4.6, "mean_absolute_difference_in_changes_between_members_as_percent_of_their_mean_size": 41.6}}}, {"quantity": "the film's gap, in eV", "methods_and_checks": ["Single points, in VASP unless another code is named, on r²SCAN+rVV10 structures that the learned potential PET-MAD searched, at 0 K with static nuclei. One-shot HSE06 is HSE06's energy and levels on r²SCAN+rVV10's orbitals, without self-consistency. The crystals' ionisation energies in HSE06, one-shot or self-consistent, against 9 from photoemission on oxides and GaN: 7% off on average (our mark is 10%), and 3 are too large in size; the changes between them are 71% off (mark 50%), and 24 of 27 go the right way. This missed our marks. A search with twice the effort, from another seed, found a lower form, by over 0.02 J/m², in 3 of 34 films with an ending or moved ions that keep their phase. The largest gain was 0.09 J/m², or 8% of their mean surface energy. The records give the forms so found, but a film with no such start may have missed as much. With hydrogen on the faces, the levels depend on which of several nearly tied arrangements is lowest. In 33 of our first 94 watered films with several forms, those within 0.1 eV of each other differed by over 0.5 eV in the vacuum's step, and by up to 1.9 eV, or 30% of an ionisation energy. One-shot gaps are wider than self-consistent ones by 10% in TiO2, 32% in CeO2, and within 5% of them in our other compounds that had both."], "members": [{"member": "nothing", "note": "Its faces have over 11 μC/cm² of uncancelled charge.", "r²SCAN+rVV10": 3.38, "one-shot HSE06": 4.64}, {"member": "1 × (H⁺ taken off on the polarisation's positive face and H⁺ added on its negative one)", "r²SCAN+rVV10": 4.56, "one-shot HSE06": 5.78}], "agreement": {"margin": 0.05, "one-shot HSE06 against r²SCAN+rVV10": {"on_each_member's_sign": {"agree": 2, "disagree": 0}, "on_each_pair's_order": {"agree": 1, "disagree": 0}, "mean_difference": 1.24, "mean_absolute_difference_as_percent_of_the_mean_size": 31.2, "mean_absolute_difference_in_changes_between_members_as_percent_of_their_mean_size": 3.4}}}, {"quantity": "the vacuum's level beside the polarisation's negative face, over that beside its positive one, in eV", "methods_and_checks": ["Single points, in VASP unless another code is named, on r²SCAN+rVV10 structures that the learned potential PET-MAD searched, at 0 K with static nuclei. One-shot HSE06 is HSE06's energy and levels on r²SCAN+rVV10's orbitals, without self-consistency. It hasn't been checked against measurements. A search with twice the effort, from another seed, found a lower form, by over 0.02 J/m², in 3 of 34 films with an ending or moved ions that keep their phase. The largest gain was 0.09 J/m², or 8% of their mean surface energy. The records give the forms so found, but a film with no such start may have missed as much. With hydrogen on the faces, the levels depend on which of several nearly tied arrangements is lowest. In 33 of our first 94 watered films with several forms, those within 0.1 eV of each other differed by over 0.5 eV in the vacuum's step, and by up to 1.9 eV, or 30% of an ionisation energy."], "members": [{"member": "nothing", "note": "Its faces have over 11 μC/cm² of uncancelled charge.", "r²SCAN+rVV10": 1.43, "r²SCAN": 1.44, "PBEsol": 1.3, "LDA": 1.31}, {"member": "1 × (H⁺ taken off on the polarisation's positive face and H⁺ added on its negative one)", "r²SCAN+rVV10": 0.06, "r²SCAN": 0.07, "PBEsol": 0.03, "LDA": 0.02}], "agreement": {"margin": 0.05, "all methods": {"on_each_member's_sign": {"agree": 1, "disagree": 0, "too_close_to_tell": 1}, "on_each_pair's_order": {"agree": 1, "disagree": 0}}, "r²SCAN against r²SCAN+rVV10": {"on_each_member's_sign": {"agree": 2, "disagree": 0}, "on_each_pair's_order": {"agree": 1, "disagree": 0}, "mean_difference": 0.01, "mean_absolute_difference_as_percent_of_the_mean_size": 1.3, "mean_absolute_difference_in_changes_between_members_as_percent_of_their_mean_size": 0.0}, "PBEsol against r²SCAN+rVV10": {"on_each_member's_sign": {"agree": 1, "disagree": 0, "too_close_to_tell": 1}, "on_each_pair's_order": {"agree": 1, "disagree": 0}, "mean_difference": -0.08, "mean_absolute_difference_as_percent_of_the_mean_size": 10.7, "mean_absolute_difference_in_changes_between_members_as_percent_of_their_mean_size": 7.3}, "LDA against r²SCAN+rVV10": {"on_each_member's_sign": {"agree": 1, "disagree": 0, "too_close_to_tell": 1}, "on_each_pair's_order": {"agree": 1, "disagree": 0}, "mean_difference": -0.08, "mean_absolute_difference_as_percent_of_the_mean_size": 10.7, "mean_absolute_difference_in_changes_between_members_as_percent_of_their_mean_size": 5.8}}}, {"quantity": "the polar shift in the film's middle, as a percentage of the crystal's", "methods_and_checks": ["Single points, in VASP unless another code is named, on r²SCAN+rVV10 structures that the learned potential PET-MAD searched, at 0 K with static nuclei. One-shot HSE06 is HSE06's energy and levels on r²SCAN+rVV10's orbitals, without self-consistency. It hasn't been checked against measurements. A search with twice the effort, from another seed, found a lower form, by over 0.02 J/m², in 3 of 34 films with an ending or moved ions that keep their phase. The largest gain was 0.09 J/m², or 8% of their mean surface energy. The records give the forms so found, but a film with no such start may have missed as much. With hydrogen on the faces, the levels depend on which of several nearly tied arrangements is lowest. In 33 of our first 94 watered films with several forms, those within 0.1 eV of each other differed by over 0.5 eV in the vacuum's step, and by up to 1.9 eV, or 30% of an ionisation energy."], "members": [{"member": "nothing", "note": "Its faces have over 11 μC/cm² of uncancelled charge.", "r²SCAN+rVV10": 74.0}, {"member": "1 × (H⁺ taken off on the polarisation's positive face and H⁺ added on its negative one)", "r²SCAN+rVV10": 105.0}]}]}